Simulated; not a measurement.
{"formula": "LiTlSnTe2", "space_group": "C2/m", "property": "electric field gradients and quadrupole couplings", "method": {"name": "r²SCAN+rVV10", "program": "dft", "known_error": "In our tests on 74 crystals, 83 quadrupole couplings of various elements lay typically 10% from the measured ones, and within 25% four times in five, though small ones can be far off."}, "notes": ["The gradients are for atoms at rest. Vzz is the tensor's principal value of largest size. A coupling is the size of eQVzz/h, for the isotope's tabulated quadrupole moment Q (Stone, IAEA, INDC(NDS)-0833, 2021). A site's number counts its element's sites in the structure's order.", "Spin–orbit coupling is left out, which can move the gradients at and beside Tl, Sn and Te. In our tests it moved some heavy elements' by next to nothing, and Bi's in Bi₂Se₃ by over half.", "We haven't compared a gradient at Tl with measurement, so the known error doesn't cover it.", "The remaining notes are on the crystal's structure and ground state.", "Without spin–orbit coupling, a narrow gap in r²SCAN+rVV10 of a compound of Sb, Te, Hg or Tl can be too wide as well as too narrow.", "With spin–orbit coupling a gap in r²SCAN+rVV10 is usually too narrow, so it needn't be nearer the real one than the gap without."], "caution": "Some of these results are doubtful; see the notes after them.", "structure": {"cell": {"a": 17.018, "b": 4.451, "c": 10.377, "beta": 126.42}, "sites": [["Li", "4i", 0.0652, 0, 0.1846], ["Tl", "4i", 0.1964, 0, 0.6599], ["Sn", "4i", 0.4095, 0, 0.2164], ["Te", "4i", 0.1413, 0, 0.0082], ["Te", "4i", 0.3799, 0, 0.6276]], "relaxed_in": "r²SCAN+rVV10", "starting_structure": "a calculated one from the Alexandria database"}, "values": {"sites": {"Li": {"Vzz_1e21_V_per_m2": 0.035, "asymmetry": 0.41, "Vzz_axis": "at 90° to its shortest bond (to Te)", "isotope": "7Li", "quadrupole_coupling_size_MHz": 0.034, "highest_NQR_line_MHz": 0.017}, "Tl": {"Vzz_1e21_V_per_m2": 6.8, "asymmetry": 0.83}, "Sn": {"Vzz_1e21_V_per_m2": -8.19, "asymmetry": 0.24}, "Te1": {"Vzz_1e21_V_per_m2": -30.5, "asymmetry": 0.49}, "Te2": {"Vzz_1e21_V_per_m2": 26.2, "asymmetry": 0.29}}}, "ground_state": {"method": "r²SCAN+rVV10", "program": "dft", "energy_above_hull_meV_per_atom": 54, "magnetic_order": "none"}, "notes_on_the_results": {"notes": ["Where the asymmetry is near 1, Vzz's sign and axis say little."]}, "run_times": {"this_property": ["r²SCAN+rVV10 single point with electric field gradients (10 atoms, 135 k-points): 16 s on 16 vCPUs (Intel Xeon)."]}}